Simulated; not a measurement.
{"formula": "MnAl2TeO8", "space_group": "Cmmm", "property": "lattice thermal conductivity", "of": {"temperature_K": 600}, "method": {"name": "the phonons' Boltzmann equation with three-phonon, four-phonon and isotope scattering but none by spins, and wave-like tunnelling between branches, on forces from r²SCAN+U", "program": "The DFT code, phono3py 4.13 and FourPhonon 1.3, with our own scripts for the force constants", "known_error": "In our test of r²SCAN near 300 K on 44 crystals that are bonded in three dimensions, it lay typically 13% above single crystals' measured values and 50% above polycrystals', and one in ten was off by a factor of 2. None of those was a metal or a magnet, or held hydrogen."}, "notes": ["The conductivity is a mean over directions, for the perfect lattice as it is at 0 K, whether or not that survives to this temperature.", "The force constants were fitted to the forces in 58 randomly displaced supercells, with Born charges found by perturbation theory with PBEsol+U, on the crystal as relaxed in that, with a U of 3.9 eV on Mn.", "The strongest bonds set the cubic forces' share, which says little of a loosely held atom.", "The carriers' medians are weighted by the heat that each mode carries, and that of the free path needn't be the product of the other two. These medians follow whichever modes still carry the heat, so more scattering can raise them.", "Branches are counted from the lowest at each wavevector.", "The phonons' mesh has 686 wavevectors, and a listed mode's share of the heat is that of all its equivalent wavevectors together. The modes nearest Γ also stand for the longer waves that the mesh misses, so their shares, and those of the lowest frequencies, depend on the mesh.", "Tunnelling between branches is in the conductivity, and is left out of the shares of the heat and of the medians.", "The crystal is taken as perfectly ordered, and any mixing of its elements on one kind of site, as in a solid solution, would usually lower the conductivity, and greatly if their masses differ widely.", "An element's sites are numbered in the order in which the structure lists them.", "The heat capacity and the diffusivity too are the vibrations' alone.", "Wavevectors q are in the reciprocal axes of the conventional cell.", "The values leave out spin–orbit coupling.", "The remaining notes are on the crystal's structure and ground state.", "In our tests on oxides, the gap in r²SCAN with a U missed measured ones by 0.5 eV on average, and was about as often too wide as too narrow.", "r²SCAN+U can choose the wrong magnetic order, or give one to a crystal that really has none."], "values": {"conductivity_W_per_m_K": 15, "conductivity_by_axis_W_per_m_K": {"a": 17, "b": 9.9, "c": 20}, "isotopically_pure_conductivity_W_per_m_K": 16, "conductivity_in_100_nm_grains_W_per_m_K": 11, "conductivity_by_axis_within_one_100_nm_grain_W_per_m_K": {"a": 11, "b": 6.5, "c": 14}, "frequency_below_which_heat_is_carried_in_100_nm_grains_cm-1": {"50%": 163, "90%": 425}, "percent_of_heat_by_the_lowest_three_branches_in_100_nm_grains": 60, "lattice_thermal_diffusivity_mm2_per_s": 4.0, "isochoric_heat_capacity_MJ_per_m3_K": 3.84, "heat_carriers": {"median_free_path_nm": 28, "median_speed_km_per_s": 4.5, "median_lifetime_ps": 5.2, "percent_of_heat_capacity_that_carries_half_the_heat": 1.1}, "frequency_below_which_heat_is_carried_cm-1": {"50%": 123, "90%": 376}, "percent_of_heat_by_frequency_cm-1": {"0 to 50": 13, "50 to 100": 24, "100 to 150": 22, "150 to 200": 15, "200 to 250": 6, "250 to 300": 4, "300 to 350": 4, "350 to 400": 4, "400 to 450": 3, "450 to 500": 2, "over 500": 3}, "percent_of_heat_by_branch": {"1": 28, "2": 22, "3": 22, "4": 4, "5": 2, "6": 2, "7 to 36": 20}, "modes_that_carry_the_most_heat": [{"branch": 3, "at": "q = (0, 0, 1/7)", "equivalent_wavevectors": 2, "frequency_cm-1": 80, "speed_km_per_s": 9.6, "lifetime_ps": 27, "percent_of_heat": 3.5}, {"branch": 1, "at": "q = (0, 1/7, 0)", "equivalent_wavevectors": 2, "frequency_cm-1": 26, "speed_km_per_s": 3.5, "lifetime_ps": 220, "percent_of_heat": 3.3}, {"branch": 3, "at": "q = (1/7, 1/7, 0)", "equivalent_wavevectors": 4, "frequency_cm-1": 87, "speed_km_per_s": 9.4, "lifetime_ps": 14, "percent_of_heat": 2.8}, {"branch": 1, "at": "q = (1/7, 0, 0)", "equivalent_wavevectors": 2, "frequency_cm-1": 27, "speed_km_per_s": 3.6, "lifetime_ps": 150, "percent_of_heat": 2.5}, {"branch": 1, "at": "q = (1/7, 0, 1/7)", "equivalent_wavevectors": 4, "frequency_cm-1": 52, "speed_km_per_s": 4.9, "lifetime_ps": 39, "percent_of_heat": 2.1}, {"branch": 3, "at": "q = (1/7, 1/7, 1/7)", "equivalent_wavevectors": 8, "frequency_cm-1": 116, "speed_km_per_s": 8.3, "lifetime_ps": 7.3, "percent_of_heat": 2.0}, {"branch": 2, "at": "q = (0, 0, 1/7)", "equivalent_wavevectors": 2, "frequency_cm-1": 44, "speed_km_per_s": 5.3, "lifetime_ps": 51, "percent_of_heat": 2.0}, {"branch": 2, "at": "q = (1/7, 0, 1/7)", "equivalent_wavevectors": 4, "frequency_cm-1": 73, "speed_km_per_s": 6.3, "lifetime_ps": 20, "percent_of_heat": 1.8}], "heat_capacity_weighted_anharmonic_linewidth_percent_of_frequency": 1.7, "cubic_forces_at_classical_thermal_displacements_percent_of_harmonic": 16, "four_phonon_percent_of_heat_carrying_phonons_scattering": 6, "tunnelling_percent_of_conductivity": 4}, "structure": {"cell": {"a": 6.172, "b": 6.412, "c": 5.829}, "sites": [["Mn", "2a", 0, 0, 0], ["Al", "4l", 0, 0.5, 0.2395], ["Te", "2d", 0, 0, 0.5], ["O", "4g", 0.3037, 0, 0], ["O", "4h", 0.3097, 0, 0.5], ["O", "8n", 0, 0.1951, 0.2498]], "relaxed_in": "r²SCAN+U (U = 1.7 eV on Mn)", "starting_structure": "a calculated one from the Alexandria database"}, "ground_state": {"method": "r²SCAN+U", "program": "dft", "energy_above_hull_meV_per_atom": 40, "magnetic_order": "antiferromagnetic"}, "notes_on_the_results": {"notes": ["The forces are those of the antiferromagnetic state that was calculated, at 0 K. Its spins then have less symmetry than the crystal, so the fit averages the force constants over their domains, and misses the harmonic forces by 0.9%. Heat that the spins carry is left out, and so is their scattering of phonons. That scattering would lower the lattice's part, above all where the spins are disordered. In our test at 300 K, MnF₂, MnO and MnTe, and NiO and Fe₂O₃ with a U, came out at 0.7 to 1.4 times their measured conductivities, but Cr₂O₃ at 3.4 times.", "The conductivity would be 6% higher without four-phonon scattering, and 1% higher in the relaxation-time approximation.", "Our own correction for the longest sound waves, which phono3py's mesh samples poorly, gives 12% of the conductivity.", "The grains' walls are taken to scatter every phonon. The conductivity in grains includes 0.70 W/(m K) of tunnelling, which was calculated again with the walls' scattering added to the modes' widths. The values by axis within one grain include tunnelling.", "Tunnelling isn't calculated again for the mean values without four-phonon scattering and with one isotope of each element, but is held at 0.69 W/(m K).", "By the fitted force constants, the lowest optical mode at Γ is 162 cm⁻¹, with 100% of its kinetic energy on O (51% on O3 and 28% on O2); and the lowest mode of the waves that double the cell, at q = (0, 0, 1/2), is 127 cm⁻¹, moving the atoms mostly along b, with 68% of its kinetic energy on Te, 18% on O (11% on O3) and 15% on Al. A mode can be low because its atoms are heavy, so these shares needn't show which atom is held most loosely.", "A separate calculation of its harmonic spectrum, by frozen waves, found no imaginary mode at its own wavevectors."]}, "run_times": {"this_property": ["Drawing of randomly displaced supercells: 2 s on 4 vCPUs (AMD EPYC).", "r²SCAN+U single point, 62 runs (spin-polarised): from 15 s (72 atoms, 2×2×2 k-mesh) to 91 s (120 atoms, 9 k-points) on 16 vCPUs, summing to 40 min.", "PBEsol+U single point (24 atoms, 45 k-points, spin-polarised): 12 s on 4 vCPUs (AMD EPYC).", "PBEsol+U single point (24 atoms, 175 k-points, spin-polarised): 12 s on 16 vCPUs (AMD EPYC).", "PBEsol+U relaxation (24 atoms, 45 k-points, spin-polarised, 7 steps): 8 s on 16 vCPUs (AMD EPYC).", "PBEsol+U single point with band energies, 2 runs (24 atoms, 175 k-points, spin-polarised): 14 s (bands at 16 k-points) and 23 s (bands at 96 k-points) on 16 vCPUs (AMD EPYC).", "PBEsol+U DFPT permittivity and Born charges with their ground state (24 atoms, 120 k-points, further k-points of its own for the field's response, spin-polarised): 59 s on 16 vCPUs (AMD EPYC).", "phono3py and FourPhonon, phonon Boltzmann transport with three-phonon scattering and randomly sampled four-phonon processes, after a fit of force constants to given forces (12 atoms, 686 three-phonon q-points): 4.6 min on 16 vCPUs (Intel Xeon).", "Together these used 12 vCPU-hours."]}}